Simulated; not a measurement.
{"material": "amorphous Hf₆₅Ta₂₅Zr₁₀ oxide", "nominal_atomic_percent": {"Hf": 20.8, "O": 68.0, "Ta": 8.0, "Zr": 3.2}, "how_its_cells_were_made": "The learned potential PET-MAD-S 1.6 cooled 6 melts of about 100 atoms (starting temperature 4300 to 4500 K) at 95 to 99 K/ps, with its pressure corrected to DFT's, to 45% of their starting temperature, and then to 300 K in a few ps. VASP, in r²SCAN+rVV10 without spin, then relaxed each glass's atoms and volume at 0 K. Springs kept the hot anions from pairing. So fast a quench leaves more disorder than a real glass has, and the composition may really crystallise or unmix.", "cell": "Number 6 of 6. One cell's values scatter about the glass's.", "atoms_in_the_cell": {"Hf": 21, "O": 68, "Ta": 8, "Zr": 3}, "structure": {"method": "A learned potential's quench, last relaxed in r²SCAN+rVV10 by our DFT code.", "cubic_cell_side_angstrom": 10.755, "positions_angstrom": {"Hf": [[8.11, 2.95, 4.45], [3.33, 10.37, 2.2], [1.35, 0.63, 7.21], [2.82, 9.3, 9.85], [6.14, 5.53, 4.97], [5.02, 10.75, 7.71], [2.2, 3.94, 7.79], [4.36, 7.04, 8.01], [9.24, 6.73, 0.77], [6.43, 0.15, 4.88], [0.46, 4.42, 1.58], [0.38, 9.84, 4.37], [9.62, 1.83, 1.65], [8.9, 0.04, 6.98], [5.96, 3.89, 7.73], [9.51, 3.73, 7.88], [7.41, 1.36, 9.52], [4.07, 2.52, 5.07], [3.78, 4.46, 2.39], [1.04, 6.69, 9.08], [3.3, 8.75, 5.33]], "O": [[9.66, 8.45, 4.01], [10.12, 5.85, 2.5], [4.44, 2.77, 0.52], [8.13, 7.34, 2.45], [9.55, 3.66, 0.88], [4.16, 9.05, 3.55], [7.86, 6.79, 5.62], [9.43, 0.93, 10.64], [5.45, 5.74, 6.83], [5.92, 1.83, 8.07], [9.77, 10.73, 2.85], [3.27, 8.67, 1.13], [4.41, 4.45, 4.4], [5.57, 6.87, 3.62], [4.68, 5.83, 1.07], [3.17, 6.8, 5.82], [8.71, 7.86, 9.79], [0.64, 2.58, 7.21], [5.95, 2.04, 4.14], [6.82, 2.35, 0.44], [8.34, 5.34, 7.73], [4.61, 8.3, 9.6], [2.38, 4.24, 0.85], [1.73, 10.66, 3.24], [10.67, 6.08, 4.95], [5.87, 4.04, 2.13], [10.56, 0.52, 5.72], [7.08, 9.59, 3.62], [0.28, 5.99, 0.14], [9.01, 8.86, 6.64], [0.93, 8.68, 10.07], [0.39, 4.69, 8.58], [5.22, 0.29, 2.0], [7.52, 5.67, 0.32], [3.77, 2.36, 2.9], [2.75, 0.37, 0.36], [4.04, 3.29, 7.01], [6.78, 10.33, 6.73], [3.03, 10.75, 8.34], [3.0, 6.32, 2.94], [10.34, 7.12, 7.9], [8.75, 1.85, 8.03], [2.5, 7.99, 8.32], [1.83, 9.88, 5.96], [1.75, 4.62, 5.92], [6.74, 3.69, 5.88], [5.26, 4.99, 9.36], [2.28, 2.48, 9.26], [10.04, 2.84, 3.5], [2.21, 1.88, 5.36], [7.88, 4.95, 3.88], [1.57, 4.34, 3.46], [10.7, 10.58, 8.31], [5.81, 10.64, 9.6], [6.69, 7.65, 8.28], [7.85, 9.89, 0.74], [9.97, 8.58, 1.18], [0.94, 2.26, 1.34], [4.54, 0.54, 5.7], [4.59, 8.79, 6.86], [2.83, 5.63, 8.58], [1.53, 8.02, 4.3], [6.01, 8.16, 1.09], [7.38, 3.57, 9.27], [8.16, 10.21, 8.92], [9.51, 3.58, 5.88], [8.12, 1.09, 5.31], [7.77, 1.91, 2.62]], "Ta": [[8.52, 9.31, 2.43], [2.59, 2.32, 0.29], [6.27, 4.39, 0.09], [4.65, 7.46, 2.09], [9.09, 6.56, 4.06], [1.86, 6.12, 4.56], [5.82, 2.05, 2.1], [8.45, 7.26, 7.53]], "Zr": [[6.66, 8.81, 10.02], [0.6, 3.08, 5.04], [9.82, 9.72, 10.1]]}}, "density": {"method": "The volume that VASP's r²SCAN+rVV10 gave after the learned potential's quench.", "known_error": "It was 4% from the measured density (root mean square) in 45 oxide glasses and dense films.", "g_per_cm3": 8.75}, "thermal_conductivity": {"method": "Calculated by the harmonic theory of Allen and Feldman, in r²SCAN+rVV10 without spin, by our plane-wave PAW DFT code. That relaxed the cell's atoms again at its volume, to 0.003 eV/Å, and found its force constants by perturbation theory, at 500 eV and Γ. They were interpolated to 4×4×4 wavevectors, with the long-ranged forces of the Born charges. A mode's diffusivity sums its couplings to the others by the heat flux, and we gave that sum's delta function a Gaussian's standard deviation of 1.1 meV, which is four spacings of the lower half of the modes. The modes have Bose–Einstein statistics, and the structure is frozen at every temperature. Anharmonicity, the long free paths of sound waves, any electrons' heat and a film's interfaces are left out.", "known_error": "It usually reads low, and it failed its check on films. For about 55 bulk oxide glasses at room temperature, it gave a median 0.8 of the measured value, and 0.65 to 1.1 for eight in ten. About a quarter of those were measured as diffusivities, which we multiplied by our own heat capacities. For 19 oxide and nitride films the median was 0.8 too, but that range was 0.5 to 1.6, and it predicted the changes between one laboratory's films no better than assuming none. In–Zn and In–Ga–Zn oxides read 0.45 to 0.75, and no oxide of Hf or Zr could be checked. Other temperatures are nearly unchecked, and the cold values can be much lower still, as Si₃N₄'s was at 100 K.", "cautions": ["Some of these results are doubtful; see the notes after them."], "at_300_k_w_per_m_k": 0.788, "along_x_y_and_z_at_300_k_w_per_m_k": [0.773, 0.813, 0.779], "by_temperature_w_per_m_k": {"100 K": 0.392, "150 K": 0.531, "200 K": 0.642, "250 K": 0.726, "300 K": 0.788, "400 K": 0.868, "500 K": 0.913, "600 K": 0.941}, "notes_on_the_results": {"cautions": ["In this cell, some interpolated modes away from Γ are imaginary, and are left out."]}}, "dielectric_response": {"method": "Perturbation theory in r²SCAN+rVV10 by our DFT code, on a shifted 2×2×2 mesh, with the ions' part from the harmonic modes at Γ. One soft mode can dominate that part in a cell.", "known_error": "These weren't themselves checked against measurements. In 356 oxide cells both constants were a median 2% above those of a method in VASP, whose static constant erred by about 25% against measured oxides. That one was 1.6 to 1.8 times too high for five of nine films with much La or Zr, and only 0.4 to 0.6 of the four highest measured constants, those of Nb₂O₅, SrTa₂O₆, LaLuO₃ and a bismuth borate.", "electronic_dielectric_constant": 4.47, "static_dielectric_constant": 19.5, "mean_born_charges_e": {"Hf": 5.09, "O": -2.5, "Ta": 5.97, "Zr": 5.07}}, "run_times": ["r²SCAN+rVV10 relaxation, perturbation theory with a field and Allen–Feldman sums in our DFT code (100 atoms): 858 s on 16 vCPUs (AMD EPYC)."]}